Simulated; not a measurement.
{"formula": "BaPuO2(TeO3)2", "space_group": "C2/m", "property": "magnetic ground state among collinear orders", "method": {"name": "r²SCAN+rVV10", "program": "dft", "known_error": "On compounds of Ce, Yb and the actinides in our tests, it told rightly whether a magnet has a net moment or is an antiferromagnet in 29 of 41, and gave moments to 30 of 43 that have no magnetic order."}, "notes": ["The moments are spins alone, and a site's is that within a sphere whose radius is about 0.4 of its atom's shortest bond.", "A label such as O2 counts that element's sites, in the structure's order.", "The values with spin–orbit coupling rest on a further run, with no atom moved and the spins started along c. All the others leave it out. A small change in an actinide's spin doesn't show that the coupling matters little.", "A partly filled 5f shell has several states in r²SCAN, and a calculation can end in one that is up to 0.1 eV per atom above the lowest, with another gap and another ranking of the magnetic orders.", "The moments on plutonium are the spins alone, without the orbital moment, which opposes the spin and is usually as large or larger. The real moments on plutonium, and their order, may be quite different, or they may vanish.", "r²SCAN puts the filled 5f levels of plutonium too high and the empty ones too low, so the real gap may be much wider than r²SCAN's, as it was by 1.5 to 2 eV in our tests of three dioxides.", "With spin–orbit coupling a gap in r²SCAN+rVV10 is usually too narrow, so it needn't be nearer the real one than the gap without."], "caution": "Some of these results are doubtful; see the notes after them.", "structure": {"cell": {"a": 13.401, "b": 5.672, "c": 5.662, "beta": 111.39}, "sites": [["Ba", "2a", 0, 0, 0], ["Pu", "2d", 0, 0.5, 0.5], ["Te", "4i", 0.2142, 0, 0.713], ["O", "4i", 0.1854, 0, 0.3702], ["O", "4i", 0.4383, 0, 0.7314], ["O", "8j", 0.1146, 0.2309, 0.7356]], "relaxed_in": "r²SCAN+rVV10", "starting_structure": "a calculated one from the Alexandria database"}, "values": {"magnetic_order": "ferromagnetic", "kind_of_order_is_decided_in_this_method": false, "net_moment_μB_per_formula_unit": 2.0, "magnetisation_T": 0.12, "site_moments_μB": {"Pu": 1.68, "O2": -0.09}, "with_spin_orbit": {"sizes_of_spin_moments_μB": {"Pu": 1.57}, "net_spin_moment_μB_per_formula_unit": 1.89}, "without_it_on_the_same_k_points": {"sizes_of_spin_moments_μB": {"Pu": 1.68}, "net_spin_moment_μB_per_formula_unit": 2.0}, "list_of_orders": [{"order": "spins opposed in half of the Pu–Pu pairs at 5.67 Å and none at 7.28 Å", "energy_meV_per_magnetic_atom": -0.2}, {"order": "spins opposed in half of the Pu–Pu pairs at 5.67 Å and all at 7.28 Å", "energy_meV_per_magnetic_atom": -0.1}, {"order": "parallel spins", "energy_meV_per_magnetic_atom": 0}, {"order": "spins opposed in none of the Pu–Pu pairs at 5.67 Å and all at 7.28 Å", "energy_meV_per_magnetic_atom": 0.1}, {"order": "spins opposed in all of the Pu–Pu pairs at 5.67 Å and half at 7.28 Å", "energy_meV_per_magnetic_atom": 0.6}]}, "ground_state": {"method": "r²SCAN+rVV10", "program": "dft", "energy_above_hull_meV_per_atom": 109}, "notes_on_the_results": {"notes": ["By their coarse meshes of k-points, the list's energies can be several meV off.", "The magnetic order is undecided, since the lowest states are too close to rank with confidence. One of them has opposed spins and no net moment, and the values are for another.", "No state is clearly lower than this one, of those found from seven collinear starts. The list's distances and energies, per Pu, are from rougher runs with fewer k-points, on the structure relaxed from parallel spins. With the full k-points, and relaxed only where that promised a gain, the best other state lies 0.1 meV per Pu lower. That is so slight that parallel spins are shown by convention. In the rougher runs, an opposed order at +0.8 meV per Pu has a gap in r²SCAN+rVV10 that is 0.13 eV wider than parallel spins'. The list leaves out further states, from +0.8 up."]}}